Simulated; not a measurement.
{"formula": "Sr3MgAu3", "space_group": "C2/m", "property": "orbital make-up of the electronic states", "method": {"name": "r²SCAN, with Löwdin's projections of the states", "program": "our DFT code", "known_error": "In our tests on 61 crystals, our DFT code and VASP agreed within 0.05 eV on a centre and 1 point on a share nine times in ten, but another choice of orbitals often changes a share by 10 to 60% of itself, and typically moves a centre by 0.1 eV, or by 0.3 for an early metal's d and 0.7 for a metal's p."}, "notes": ["Our DFT code projects the states on free atoms' orbitals, made orthogonal by Löwdin's method, and our own script averages over energy, so counts and shares are approximate.", "A shell's centre is the mean energy of the middle 80% of its filled states, over all its element's atoms, and its marks are the means around their 10% and 90% points. Its count includes its share of the bonds, so a formally empty shell has one too.", "Energies are from the Fermi level, and states are counted down to −12 eV. A shell may have gaps between its marks, so its centre is a mean and needn't be a level. Weight in a distant band can pull a mark far out, and the centre too.", "Densities of states are of both spins, and are converged to about 5%, except beside narrow peaks and in dips. Those at the Fermi level are averaged over about 0.1 eV, so beside a steep edge they take in its tail.", "The empty d shell of Sr is projected on for the shares, and not for the counts.", "The d shell of Sr is wide enough to take in part of the neighbours' states, so its weight at the Fermi level can be too high.", "These states are calculated without spin–orbit coupling, which would split Au 5d."], "caution": "Some of these results are doubtful; see the notes after them.", "values": {"filled_shells": {"Au 5d": {"electrons_per_atom": 9.9, "centre_eV": -4.79, "lower_mark_eV": -5.4, "upper_mark_eV": -4.0}}, "states_at_the_fermi_level_per_eV_per_atom": 0.47, "mean_states_per_eV_per_atom_in_ranges_from_the_fermi_level": {"−1.5 to 0 eV": 0.36, "−0.3 to 0 eV": 0.48, "0 to 0.3 eV": 0.6, "0 to 1.5 eV": 0.76}, "shares_at_the_fermi_level_percent": {"Sr 4d": 52, "Au 5d": 3, "the rest": 45}, "states_at_the_fermi_level_per_eV_per_atom_of_its_element": {"Sr 4d": 0.57, "Au 5d": 0.036}}, "structure": {"cell": {"a": 12.218, "b": 4.47, "c": 15.608, "beta": 110.64}, "sites": [["Sr", "4i", 0.014, 0, 0.3785], ["Sr", "4i", 0.1027, 0, 0.922], ["Sr", "4i", 0.2376, 0, 0.2287], ["Mg", "4i", 0.2625, 0, 0.5853], ["Au", "4i", 0.3724, 0, 0.4554], ["Au", "4i", 0.3878, 0, 0.9237], ["Au", "4i", 0.4579, 0, 0.7607]], "relaxed_in": "r²SCAN", "starting_structure": "a calculated one from the Alexandria database"}, "ground_state": {"method": "r²SCAN", "program": "our DFT code", "energy_above_hull_meV_per_atom": 23, "magnetic_order": "none"}, "notes_on_the_results": {"notes": ["Within 1.5 eV of the Fermi level the density of states, per eV and atom and averaged over about 0.1 eV, is highest (0.96) at +0.85 eV. Within 1.5 eV of the Fermi level it is lowest (0.24) at −1.40 eV.", "The rest of the states lies in shells that aren't named, such as most elements' outer s, or in no orbital, as between the atoms. At the Fermi level it is so large that the named shells are a poor description. Most metals' empty p shells aren't projected on, so their neighbours' counts and shares take in part of that weight."]}, "run_times": {"this_property": ["Our DFT code, r²SCAN single point with density of states, 2 runs (14 atoms, 9×9×9 k-mesh, 16×16×16 k-mesh for the density of states): 4.3 to 4.5 min each on 16 vCPUs (AMD EPYC).", "Of these, the runs added for the analysis of the shells (methods run: r²SCAN) used 69 vCPU-minutes.", "Of these, the runs added for the analysis of the Fermi level (methods run: r²SCAN) used 73 vCPU-minutes.", "A calculation may also rest on runs that weren't added for it."]}}